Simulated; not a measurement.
{"formula": "Ca2FeTa2O8", "space_group": "C2/c", "property": "magnetic ground state among collinear orders", "method": {"name": "r²SCAN+U (U = 2.5 eV on Fe)", "program": "dft", "known_error": "On oxides and halides with a U in our tests, it told rightly whether a magnet has a net moment or is an antiferromagnet in 158 of 184, missed measured ordered moments by 0.3 μB on average, and gave an order to 10 of 11 that really have none. Its competing phases and elements may have used any of our builds. Put on one zero, their energies agreed within 0.13 meV per atom in nine of ten, but about one magnetic run in fifty ended in another state."}, "notes": ["The moments are spins alone, and a site's is that within a sphere whose radius is about 0.4 of its atom's shortest bond.", "A label such as O1 counts that element's sites, in the structure's order.", "The values with spin–orbit coupling rest on a further run, with no atom moved and the spins started along c. All the others leave it out.", "In our tests on oxides, the gap in r²SCAN with a U missed measured ones by 0.5 eV on average, and was about as often too wide as too narrow."], "caution": "Some of these results are doubtful; see the notes after them.", "values": {"magnetic_order": "ferromagnetic", "kind_of_order_is_decided_in_this_method": false, "net_moment_μB_per_formula_unit": 4.0, "magnetisation_T": 0.29, "site_moments_μB": {"Fe": 3.42, "O1": 0.04}, "with_spin_orbit": {"sizes_of_spin_moments_μB": {"Fe": 3.42}, "net_spin_moment_μB_per_formula_unit": 4.0}, "without_it_on_the_same_k_points": {"sizes_of_spin_moments_μB": {"Fe": 3.42}, "net_spin_moment_μB_per_formula_unit": 4.0}, "list_of_orders": [{"order": "spins opposed in none of the Fe–Fe pairs at 3.24 Å, all at 5.33 Å and half at 9.77 Å", "energy_meV_per_magnetic_atom": -0.2}, {"order": "parallel spins", "energy_meV_per_magnetic_atom": 0}, {"order": "spins opposed in none of the Fe–Fe pairs at 3.24 Å, none at 5.33 Å and all at 9.77 Å", "energy_meV_per_magnetic_atom": 0.0}, {"order": "spins opposed in half of the Fe–Fe pairs at 3.24 Å, half at 5.33 Å and all at 9.77 Å", "energy_meV_per_magnetic_atom": 0.4}, {"order": "spins opposed in all of the Fe–Fe pairs at 3.24 Å, all at 5.33 Å and all at 9.77 Å", "energy_meV_per_magnetic_atom": 0.9}]}, "structure": {"cell": {"a": 18.785, "b": 6.399, "c": 5.393, "beta": 92.19}, "sites": [["Ca", "8f", 0.2086, 0.1717, 0.2443], ["Fe", "4e", 0, 0.1407, 0.25], ["Ta", "8f", 0.1126, 0.3538, 0.7467], ["O", "8f", 0.0576, 0.1523, 0.5754], ["O", "8f", 0.0707, 0.3801, 0.0783], ["O", "8f", 0.1827, 0.439, 0.4894], ["O", "8f", 0.1852, 0.1565, 0.8376]], "relaxed_in": "r²SCAN+U (U = 2.5 eV on Fe)", "starting_structure": "a calculated one from the Materials Project"}, "ground_state": {"method": "r²SCAN+U", "program": "dft", "energy_above_hull_meV_per_atom": 95}, "notes_on_the_results": {"notes": ["By their coarse meshes of k-points, the list's energies can be several meV off.", "The lowest calculated mixture of competing phases rests on the fitted energy of Fe, with which that metal's compounds are usually off by 0.1 eV for each of its atoms, and seldom by over 0.3. Alloys and other metal-rich compounds of Fe are left out in r²SCAN+U, and one of them might lower the mixture.", "The magnetic order is undecided, since the lowest states are too close to rank with confidence. One of them has opposed spins and no net moment, and the values are for another.", "No state is clearly lower than this one, of those found from ten collinear starts. The list's distances and energies, per Fe, are from rougher runs with fewer k-points, on the structure relaxed from parallel spins. With the full k-points, and relaxed only where that promised a gain, the best other state lies 0.2 meV per Fe lower. That is so slight that parallel spins are shown by convention. The gap depends on the order: in r²SCAN+U and on the same k-points, another state, with opposed spins and no net moment, has a gap that is 0.10 eV wider. The list leaves out further states, from +0.4 up.", "The electrons with a U may settle in several states, and this is the lowest that a search found in this cell."]}}